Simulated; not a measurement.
{"formula": "K2Hg3IrO6", "space_group": "C2/m", "property": "band gap", "method": {"name": "HSE06, without phonons or spin–orbit coupling", "program": "The DFT code (and the DFT code for the ground state's spin–orbit coupling)", "known_error": "In our one test on a magnet of a 4d or 5d metal HSE06's gap was about 2 eV wider than the measured one, and in 44 magnetic insulators of 3d metals it missed by 0.7 eV on average."}, "notes": ["Whether the gap is direct is judged in the zone of the magnetic cell, which is twice as large as the crystal's primitive cell and folds its bands.", "HSE06 with spin–orbit coupling isn't set up here for magnets.", "Spin–orbit coupling, which is left out, may change this gap.", "An atomic sphere holds only a third to three quarters of a 4d or 5d ion's spin.", "The remaining notes are on the crystal's structure and ground state.", "The ground state's two gaps alone don't show whether spin–orbit coupling has inverted the bands.", "Without a U, r²SCAN can turn an insulating oxide or halide with moments into a metal.", "The magnetic orders were compared without spin–orbit coupling, which is strong on Ir, and can change which is lowest.", "r²SCAN can give a metal moments that are too large, or that the real one lacks, and can choose the wrong order."], "caution": "Some of these results are doubtful; see the notes after them.", "values": {"band_gap_eV": 0.63, "gap_type": "direct", "least_direct_gap_eV": 0.63, "band_gap_with_spin_orbit_eV": null, "sizes_of_the_largest_moments_within_atomic_spheres_μB": {"Ir": 0.51, "O": 0.17}}, "structure": {"cell": {"a": 6.017, "b": 11.289, "c": 5.867, "beta": 108.61}, "sites": [["K", "4g", 0, 0.176, 0], ["Hg", "2c", 0, 0, 0.5], ["Hg", "4h", 0, 0.3586, 0.5], ["Ir", "2b", 0, 0.5, 0], ["O", "4i", 0.2838, 0, 0.1817], ["O", "8j", 0.1892, 0.3805, 0.2348]], "relaxed_in": "r²SCAN", "starting_structure": "a calculated one from the Alexandria database"}, "ground_state": {"method": "r²SCAN", "program": "The DFT code, and the DFT code for spin–orbit coupling, in r²SCAN's locally collinear form", "energy_above_hull_meV_per_atom": 71, "band_gap_eV": 0.0, "band_gap_with_spin_orbit_eV": 0.11, "magnetic_order": "antiferromagnetic", "kind_of_order_is_decided_in_this_method": false}, "notes_on_the_results": {"notes": ["HSE06 can hold up moments and open a false gap in a compound of a 4d or 5d metal that is really a metal, as many ruthenates and molybdates are.", "The structure was relaxed as a metal's, since r²SCAN leaves it no gap.", "The remaining notes are on the crystal's structure and ground state.", "The run with the coupling has a gap of 0.11 eV, and the ground state has none without it, where one under 0.05 eV counts as none. The spins' common axis was held where it started, and another may be lower in energy.", "With spin–orbit coupling, Ir's spin density can point many ways within each atom, and r²SCAN has no unique form for that. The run with it takes the locally collinear form, which follows the spin's direction at each point. The gap and Ir's spin can depend strongly on that choice, and on the code. The projected form, which is the DFT code's default and takes only the spin along one axis, tends to give narrower gaps, and the multicollinear form wider ones. None is known to be the most accurate."]}, "run_times": {"this_property": ["HSE06 single point with band energies, 6 runs (24 atoms, 50 k-points, spin-polarised): from 2.6 min to 4.0 min (both of those: bands at 17 k-points) on 32 vCPUs (Intel Xeon), summing to 17 min.", "PBEsol+U single point, 2 runs (24 atoms, 12 k-points, spin-polarised): 22 to 30 s each on 4 vCPUs (Intel Xeon).", "PBEsol+U search for the lowest filling of the orbitals (24 atoms, 12 k-points, spin-polarised, light settings): 3.6 min on 4 vCPUs (Intel Xeon).", "Together these used 9.3 vCPU-hours."]}}